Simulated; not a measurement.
{"formula": "AgInSe2", "space_group": "I-42d", "property": "relaxed structure and ground state", "method": {"name": "rVV10", "program": "VASP 6.6.1", "in_general": "The crystal is relaxed with density functional theory in VASP, a plane-wave PAW code, using rVV10, a nonlocal van der Waals functional, with spin. DFT starts from a learned potential's guess (PET-MAD or PET-OMat) where that lies near the starting structure, and from the starting structure too where the guess goes far. A few collinear magnetic orders are tried wherever a moment survives, and the relaxation keeps the starting symmetry unless such an order lowers it. All this is at 0 K, for perfectly ordered crystals, without zero-point energy, spin–orbit coupling or a Hubbard U. VASP gives the energies, forces and stresses, and our own optimiser moves the atoms and the cell, with the stress corrected for the finite cutoff."}, "structure": {"cell": {"a": 6.231, "c": 12.069}, "sites": [["Ag", "4a", 0, 0, 0], ["In", "4b", 0, 0, 0.5], ["Se", "8d", 0.2525, 0.25, 0.125]], "relaxed_in": "rVV10", "starting_structure": "a measured one from the Crystallography Open Database", "before_relaxation": {"space_group": "I-42d", "cell": {"a": 6.104, "c": 11.712}, "sites": [["Ag", "4a", 0, 0, 0], ["In", "4b", 0, 0, 0.5], ["Se", "8d", 0.2585, 0.25, 0.125]]}}, "values": {"volume_Å3_per_atom": 29.29, "density_g_per_cm3": 5.4, "formation_energy_eV_per_atom": -0.36, "band_gap_eV": 0.0, "magnetic_order": "none"}, "measured": ["Measured at an unlisted temperature: a = 6.104 Å and c = 11.712 Å (Japanese Journal of Applied Physics 19, 85, 1980; COD 1509409). The relaxed volume is 7.4% larger. In the measured cell, the relaxed fractional coordinates put every atom within 0.04 Å of its measured place."], "notes_on_the_results": {"notes": ["Relaxed AgInSe₂: space group I-42d, 8 atoms in the primitive cell, 29.29 Å³ per atom, 5.40 g/cm³", "Neighbours: Ag has 4 Se at 2.68 Å [AgSe₄ tetrahedron]. In has 4 Se at 2.66 Å [InSe₄ tetrahedron]. Se has 2 In at 2.66 Å and 2 Ag at 2.68 Å.", "Formation energy: −0.360 eV per atom, from fcc Ag (space group Fm-3m), fcc In (space group Fm-3m, not its usual form) and trigonal Se (space group P3_121).", "Magnetism: no moments survive from a start with parallel spins.", "Band gap (rVV10): none, or under 0.05 eV, as the valence and conduction bands touch or nearly do. They are at most 0.01 eV apart, and the search goes no further. The density of states at the Fermi level, averaged over about 0.1 eV, is under 0.02 per eV per atom."]}, "run_times": {"this_calculation": ["VASP, rVV10 single point, 3 runs (8 atoms): from 51 s (128 k-points) to 85 s (3×3×3 k-mesh, spin-polarised, light settings) on 16 vCPUs (AMD EPYC), summing to 3.1 min.", "The learned potential PET-OMat, finite-difference Hessian to precondition DFT's relaxation (8 atoms): 9 s on 4 vCPUs (AMD EPYC).", "VASP, rVV10 relaxation (8 atoms, 75 k-points, 3 steps): 1.7 min on 16 vCPUs (AMD EPYC).", "VASP, rVV10 single point with band energies (8 atoms, 5×5×5 k-mesh, bands at 298 k-points): 7.2 min on 16 vCPUs (Intel Xeon).", "Together these used 3.2 vCPU-hours."]}}